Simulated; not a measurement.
{"formula": "Sb2OS2", "space_group": "P4/nmm", "property": "Mössbauer parameters", "of": {"nucleus": "121Sb"}, "method": {"name": "r²SCAN+rVV10", "program": "dft", "known_error": "In our tests its isomer shifts missed 16 measured ones by 0.5 mm/s on average, and its quadrupole couplings missed 83 measured ones of various elements, three of them Sb's, by 10% in the median."}, "notes": ["The parameters are for atoms at rest. Velocities are for the γ ray of 37.13 keV. The coupling is eQVzz, for the ground level's tabulated quadrupole moment Q of −543 mb (Stone, IAEA, INDC(NDS)-0833, 2021). A site's number counts its element's sites in the structure's order.", "The isomer shift is against InSb, from the density at the nucleus by a straight line that is fitted to the measured shifts of 16 sites. In our tests that line put InSb itself at +0.47 mm/s, and not at zero. How well it ranks similar crystals hasn't been tested.", "Spin–orbit coupling is left out, which can move the gradients at and beside Sb. In our tests it moved some heavy elements' by next to nothing, and Bi's in Bi₂Se₃ by over half.", "The remaining notes are on the crystal's structure and ground state.", "The ground state's two gaps alone don't show whether spin–orbit coupling has inverted the bands.", "With spin–orbit coupling a gap in r²SCAN+rVV10 is usually too narrow, unless the bands are inverted, so it needn't be nearer the real one than the gap without."], "caution": "The crystal's structure or ground state is in some doubt; see the notes after the results.", "structure": {"origin_choice": 2, "cell": {"a": 3.836, "c": 13.536}, "sites": [["Sb", "2c", 0.25, 0.25, 0.09], ["Sb", "2c", 0.25, 0.25, 0.6355], ["O", "2a", 0.75, 0.25, 0], ["S", "2c", 0.25, 0.25, 0.3837], ["S", "2c", 0.25, 0.25, 0.8133]], "relaxed_in": "r²SCAN+rVV10", "starting_structure": "a guess, made by putting other elements into another crystal's structure, and relaxing or resizing it with learned potentials"}, "values": {"sites": {"Sb1": {"isomer_shift_mm_per_s": -8.62, "quadrupole_coupling_mm_per_s": 2.81, "Vzz_1e21_V_per_m2": -6.42, "asymmetry": 0, "Vzz_axis": "along c"}, "Sb2": {"isomer_shift_mm_per_s": -6.07, "quadrupole_coupling_mm_per_s": 6.11, "Vzz_1e21_V_per_m2": -13.9, "asymmetry": 0, "Vzz_axis": "along c (towards a neighbouring S)"}}, "mean_isomer_shift_mm_per_s": -7.34}, "ground_state": {"method": "r²SCAN+rVV10", "program": "dft", "energy_above_hull_meV_per_atom": 69, "magnetic_order": "none"}, "notes_on_the_results": {"notes": ["By Löwdin's projections, Sb1's valence shell holds 1.88 s and 1.87 p electrons, of which the p orbital along the axis of Vzz holds 0.66 electrons, and the two across it 0.61 each on average; Sb2's valence shell holds 1.84 s and 2.40 p electrons, of which the p orbital along the axis of Vzz holds 0.83 electrons, and the two across it 0.79 each on average. These counts move charge from anions to cations, so they compare only between sites with like neighbours, and to about 0.03 electron. In our tests an imbalance of under 0.2 electron followed the gradient poorly. In a few test crystals an s electron was worth about −19 mm/s of shift, and a p electron +1.", "The remaining notes are on the crystal's structure and ground state.", "The crystal lies 69 meV per atom above another structure of this formula, a measured one (COD 9009342) in space group P-1.", "In r²SCAN+rVV10, a gap as narrow as this crystal's is often half the real one, or less."]}, "run_times": {"this_property": ["r²SCAN+rVV10 single point with electric field gradients (10 atoms, 196 k-points): 8 s on 4 vCPUs (AMD EPYC).", "r²SCAN+rVV10 single point (10 atoms, 196 k-points): 7 s on 4 vCPUs (AMD EPYC).", "Together these used 60 vCPU-seconds."]}}